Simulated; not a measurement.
{"material": "amorphous SiO₂/largely crystalline HfO₂ with an oxide layer of 75% Tm and 25% C", "family": "dipole layers between amorphous silica and largely crystalline hafnia", "design": {"dopant": "Tm", "codopant": "C", "share": 25}, "added_cations_1e14_per_cm2": {"C": 1.81, "Tm": 5.44}, "method": "Learned potentials made this structure. NEP89 quenched the two films, and PET-MAD relaxed them, and then, with every mass set to 25 u, melted the middle of the stack at 5000 K, held it at 3200 K for 4.5 ps, cooled it to 1400 K in 9 ps and then to 100 K, and relaxed it. r²SCAN in our DFT code at 500 eV (PAW, Γ point, dipole correction) then relaxed it for up to 12 steps, towards 0.12 eV/Å. Atoms tagged 0 stayed where the potentials put them, and those tagged 2 moved as one body. The undoped stacks' and crystalline oxides' values were calculated beforehand in our DFT code, with the same PAW files. A threshold shift is the vacuum step of a blank, which is the same stack with a layer of HfO₂, less this stack's. The learned potential is poor for open 4f shells, so it melted Lu in place of Tm, and only the DFT relaxation tells the two apart. There Tm is trivalent, with its 4f electrons held in the core, so their levels are left out of the gap. In trials with C alone, no chain of bonds joined the silica to the hafnia in 12 of 16 cells. The shift of such a cell is that of two separate faces with the oxide between them, and not of a bonded gate stack. About half of the carbon was free CO₂.", "check_against_measurements": "This method missed its check: for six elements, differences between mean shifts were 0.32 V off, where 0.25 was allowed and predicting no change gives 0.44. That supports a large change's direction, and not its size. The other quantities are unchecked. No measured shift was compared for C. No measured shift was compared for Tm.", "limits": "There is no silicon channel, gate metal or fixed charge, and the layer was put at the interface by hand. The potentials have no explicit long-range electrostatics. PET-MAD's energies favour large dipoles more than r²SCAN's do, so it probably exaggerates differences between layers. The slab's free faces can set its gap. The melt's height is fixed by an assumed volume for each oxide, which the added thickness mostly repeats.", "note": "This is one small glass. Its step scatters from glass to glass by 0.6 to 1.2 V, depending on the layer, so only the mean of many is a prediction. A state's shares are as our DFT code divides it among the atoms, and another division would give other shares.", "caution": "Some of these results are doubtful; see the notes after them.", "zero_of_the_shifts": "The blank only adds HfO₂ to HfO₂, which should shift nothing, yet its vacuum step lies 0.26 ± 0.05 V from that of the stack with no layer, for an unknown cause. So the zero of these shifts is unsure by about that much, and those from the blank were mostly more negative than the measured ones.", "threshold_shift_of_all_cells_V": {"mean": -0.318, "standard_error": 0.092, "cells": 124, "mean_from_the_stack_with_no_layer": -0.047}, "r2SCAN": {"vacuum_step_hafnia_less_silica_eV": -1.249, "slab_gap_eV": 3.935, "highest_filled_state_shares": {"O": 0.96, "Si": 0.03, "Hf": 0.0, "Tm": 0.01, "C": 0.0}, "lowest_empty_state_shares": {"O": 0.52, "Si": 0.01, "Hf": 0.41, "Tm": 0.05, "C": 0.0}, "threshold_shift_V": -0.453, "largest_force_left_eV_per_angstrom": 0.093, "dopants": {"C": {"effective_coordination_number": 2.0, "oxygen_bond_angstrom": 1.161, "share_of_its_oxygens_on_Si": 0.0, "share_of_its_oxygens_on_Hf": 0.0}, "Tm": {"effective_coordination_number": 4.92, "oxygen_bond_angstrom": 2.176, "share_of_its_oxygens_on_Si": 0.55, "share_of_its_oxygens_on_Hf": 0.55}}, "Si_O_Si_bridges": 40, "oxygens_on_one_Si": 17, "O_O_bonds": 0}, "structure_from_the_learned_potentials": {"cell_angstrom": [10.5, 10.5, 29.0], "elements": "O O O O O Si Si Si Si O Si Si O O O O O O O O Si Si O O Si Si O O O O Si O O Si Si O O Si O O Si Si Si Si O Si O O O O O O Si Si O O O Si O O O O O Si O O O O O Si O O Hf O Hf Hf Hf Hf O O O O O O O O O O O Hf O O O O O O O O O O O O O O Hf Hf Hf O O O O O Hf Hf Hf O O O O O Hf Hf Hf Hf Hf Hf O Hf O Hf Hf O O O O O Hf Hf O O Hf O O O O O Tm O O C O Tm O O O Tm Tm O O C O Tm O O Tm", "tags": "011010011110010011100101011000111100001111111011100001110000000000111001221111211121211221222121121212211212212121211212122122221122111121222112111111111111111111111", "positions_angstrom": [[1.5, 6.109, 8.518], [10.262, 1.012, 14.115], [3.153, 1.341, 12.663], [9.453, 1.032, 5.191], [4.653, 3.506, 10.423], [4.208, 8.184, 6.197], [9.647, 2.476, 5.986], [8.632, 4.974, 13.54], [2.864, 0.378, 11.345], [6.556, 8.44, 14.127], [8.142, 4.484, 9.379], [3.072, 6.487, 8.385], [7.533, 4.379, 7.888], [8.753, 3.358, 13.357], [8.498, 3.562, 5.573], [2.8, 2.696, 7.511], [2.406, 1.217, 9.969], [6.45, 2.722, 16.493], [6.538, 0.989, 10.423], [9.347, 2.106, 7.549], [7.524, 4.675, 6.301], [8.767, 1.778, 13.902], [7.769, 8.031, 7.63], [3.799, 7.552, 14.026], [6.704, 9.218, 7.66], [10.479, 6.447, 8.81], [9.692, 5.768, 12.611], [3.265, 4.152, 5.426], [8.193, 6.123, 5.917], [9.105, 8.671, 5.39], [0.306, 10.109, 18.718], [4.679, 1.358, 14.9], [9.064, 0.649, 9.718], [6.167, 1.349, 15.555], [9.963, 10.041, 5.703], [0.976, 9.902, 5.183], [5.645, 8.907, 6.475], [2.952, 1.328, 8.375], [7.006, 4.983, 17.919], [8.483, 1.075, 12.219], [0.016, 7.032, 11.873], [5.362, 0.058, 9.774], [8.073, 1.518, 10.688], [6.832, 6.456, 11.514], [1.545, 6.822, 12.254], [2.338, 2.895, 5.954], [7.227, 1.133, 14.309], [3.533, 6.815, 9.875], [7.2, 5.456, 10.298], [3.351, 7.867, 7.55], [0.69, 3.065, 5.822], [9.98, 10.101, 7.325], [4.397, 5.188, 6.064], [3.162, 1.178, 14.308], [5.96, 9.216, 9.112], [10.301, 7.188, 10.247], [5.934, 4.643, 5.861], [2.359, 10.478, 5.798], [3.961, 5.355, 7.633], [3.424, 9.337, 5.377], [2.252, 0.192, 7.431], [2.692, 1.472, 5.204], [4.458, 0.77, 8.639], [8.807, 7.499, 6.523], [10.143, 7.243, 7.386], [4.354, 6.725, 5.45], [9.978, 8.424, 12.534], [9.612, 5.084, 9.064], [8.178, 3.075, 10.224], [9.003, 0.622, 8.107], [7.481, 0.161, 7.677], [7.566, 7.852, 11.461], [3.939, 5.076, 23.388], [5.089, 3.325, 23.812], [0.434, 3.888, 18.541], [0.526, 1.896, 16.062], [5.57, 6.81, 14.104], [2.814, 1.717, 19.594], [10.339, 3.335, 23.817], [1.332, 0.152, 19.911], [8.917, 3.307, 18.548], [4.513, 1.579, 18.202], [2.647, 3.333, 23.763], [7.188, 5.622, 12.997], [5.409, 5.077, 21.999], [3.832, 8.84, 17.8], [9.804, 5.63, 19.055], [5.408, 8.578, 21.996], [10.335, 10.334, 23.811], [5.463, 3.347, 18.47], [7.894, 10.332, 23.762], [7.936, 8.582, 21.805], [5.41, 1.58, 21.994], [1.457, 3.414, 20.205], [2.644, 10.33, 23.759], [6.628, 3.461, 20.081], [2.027, 9.615, 11.845], [2.688, 1.585, 21.804], [1.639, 2.262, 17.952], [2.686, 8.584, 21.799], [4.2, 6.976, 19.621], [5.086, 10.329, 23.809], [5.084, 6.827, 23.811], [8.934, 2.182, 15.627], [5.681, 6.605, 18.17], [1.274, 10.335, 22.286], [7.936, 8.662, 19.591], [7.937, 5.081, 21.807], [10.335, 6.831, 23.812], [3.953, 3.389, 19.883], [7.892, 6.835, 23.762], [6.425, 8.528, 18.174], [6.528, 3.329, 22.287], [8.364, 3.794, 16.602], [1.278, 3.335, 22.288], [6.616, 10.16, 20.036], [7.024, 6.703, 19.955], [7.939, 1.584, 21.806], [1.106, 8.671, 18.466], [7.896, 3.332, 23.764], [2.997, 5.266, 19.689], [3.937, 8.578, 23.385], [9.187, 8.582, 23.39], [8.086, 4.896, 19.718], [6.524, 6.828, 22.287], [9.19, 5.081, 23.391], [2.643, 6.834, 23.755], [3.942, 1.578, 23.387], [1.709, 6.846, 20.252], [5.256, 10.204, 18.509], [6.525, 10.33, 22.286], [0.158, 8.584, 22.0], [1.733, 5.371, 18.118], [10.487, 3.839, 16.542], [9.416, 9.927, 19.48], [0.166, 0.286, 17.256], [9.191, 1.584, 23.391], [2.796, 8.514, 19.669], [0.16, 1.587, 22.0], [2.688, 5.079, 21.802], [1.272, 6.833, 22.284], [1.13, 7.882, 15.716], [3.819, 10.321, 19.928], [0.158, 5.083, 21.998], [8.496, 5.233, 15.158], [5.836, 3.155, 12.383], [7.48, 8.7, 16.148], [8.8, 7.923, 17.752], [2.167, 2.233, 15.007], [2.46, 4.248, 12.473], [1.625, 3.866, 11.777], [3.291, 7.749, 11.676], [3.332, 4.592, 13.166], [2.562, 10.209, 14.774], [6.287, 0.062, 16.579], [3.093, 8.453, 15.793], [0.21, 7.023, 17.499], [8.98, 9.207, 14.821], [5.288, 6.69, 12.0], [5.245, 3.33, 11.402], [5.723, 6.924, 16.167], [8.059, 9.319, 12.855], [4.424, 5.004, 18.054], [4.339, 10.144, 10.981], [0.484, 9.35, 14.153]]}, "structure_after_r2SCAN": {"cell_angstrom": [10.5, 10.5, 29.0], "elements": "O O O O O Si Si Si Si O Si Si O O O O O O O O Si Si O O Si Si O O O O Si O O Si Si O O Si O O Si Si Si Si O Si O O O O O O Si Si O O O Si O O O O O Si O O O O O Si O O Hf O Hf Hf Hf Hf O O O O O O O O O O O Hf O O O O O O O O O O O O O O Hf Hf Hf O O O O O Hf Hf Hf O O O O O Hf Hf Hf Hf Hf Hf O Hf O Hf Hf O O O O O Hf Hf O O Hf O O O O O Tm O O C O Tm O O O Tm Tm O O C O Tm O O Tm", "tags": "011010011110010011100101011000111100001111111011100001110000000000111001221111211121211221222121121212211212212121211212122122221122111121222112111111111111111111111", "positions_angstrom": [[1.5, 6.109, 8.518], [10.443, 1.677, 13.821], [3.308, 1.773, 12.392], [9.453, 1.032, 5.191], [4.535, 3.566, 10.154], [4.208, 8.184, 6.197], [9.647, 2.476, 5.986], [8.641, 5.408, 13.282], [2.887, 0.638, 11.304], [6.701, 8.888, 13.748], [8.111, 4.638, 9.35], [3.072, 6.487, 8.385], [7.533, 4.379, 7.888], [8.793, 3.813, 13.116], [8.498, 3.562, 5.573], [2.8, 2.696, 7.511], [2.364, 1.326, 9.907], [6.533, 3.433, 16.142], [6.567, 0.989, 10.466], [9.347, 2.106, 7.549], [7.524, 4.675, 6.301], [8.856, 2.246, 13.69], [7.769, 8.031, 7.63], [3.923, 8.045, 13.708], [6.704, 9.218, 7.66], [10.507, 6.537, 8.806], [9.696, 6.154, 12.35], [3.265, 4.152, 5.426], [8.193, 6.123, 5.917], [9.105, 8.671, 5.39], [0.43, 10.801, 18.256], [4.757, 2.11, 14.6], [9.043, 0.715, 9.715], [6.228, 2.063, 15.237], [9.963, 10.041, 5.703], [0.976, 9.902, 5.183], [5.645, 8.907, 6.475], [2.952, 1.328, 8.375], [7.123, 5.695, 17.507], [8.609, 1.416, 12.097], [0.084, 7.382, 11.712], [5.375, 0.093, 9.77], [8.067, 1.692, 10.6], [6.858, 6.772, 11.25], [1.584, 7.128, 12.135], [2.338, 2.895, 5.954], [7.258, 1.8, 14.023], [3.548, 6.813, 9.86], [7.099, 5.63, 10.137], [3.351, 7.867, 7.55], [0.69, 3.065, 5.822], [9.98, 10.101, 7.325], [4.397, 5.188, 6.064], [3.272, 1.815, 14.036], [5.944, 9.238, 9.112], [10.4, 7.495, 10.091], [5.934, 4.643, 5.861], [2.359, 10.478, 5.798], [3.961, 5.355, 7.633], [3.424, 9.337, 5.377], [2.252, 0.192, 7.431], [2.692, 1.472, 5.204], [4.458, 0.77, 8.639], [8.807, 7.499, 6.523], [10.143, 7.243, 7.386], [4.354, 6.725, 5.45], [10.065, 8.786, 12.331], [9.588, 5.236, 9.156], [8.095, 3.216, 10.139], [9.003, 0.622, 8.107], [7.481, 0.161, 7.677], [7.715, 8.079, 11.09], [4.063, 5.852, 22.925], [5.213, 4.101, 23.35], [0.576, 4.614, 18.07], [0.668, 2.574, 15.658], [5.686, 7.28, 13.839], [2.946, 2.461, 19.158], [10.463, 4.111, 23.354], [1.474, 0.836, 19.44], [9.07, 4.005, 18.192], [4.612, 2.328, 17.801], [2.771, 4.108, 23.3], [7.175, 5.988, 12.754], [5.534, 5.852, 21.536], [3.911, 9.625, 17.425], [9.915, 6.344, 18.564], [5.533, 9.354, 21.533], [10.46, 11.11, 23.348], [5.553, 4.103, 18.063], [8.018, 11.108, 23.299], [8.06, 9.358, 21.342], [5.534, 2.355, 21.531], [1.579, 4.19, 19.744], [2.768, 11.105, 23.296], [6.75, 4.218, 19.644], [1.989, 9.987, 11.931], [2.812, 2.36, 21.341], [1.767, 2.973, 17.524], [2.811, 9.359, 21.336], [4.304, 7.74, 19.203], [5.21, 11.104, 23.346], [5.208, 7.602, 23.348], [9.023, 2.678, 15.406], [5.806, 7.346, 17.824], [1.399, 11.11, 21.823], [8.048, 9.437, 19.152], [8.062, 5.856, 21.344], [10.459, 7.607, 23.35], [4.062, 4.148, 19.464], [8.017, 7.611, 23.299], [6.511, 9.272, 17.781], [6.652, 4.104, 21.824], [8.467, 4.374, 16.271], [1.402, 4.111, 21.825], [6.758, 10.943, 19.603], [7.168, 7.463, 19.532], [8.063, 2.36, 21.343], [1.175, 9.342, 18.035], [8.02, 4.108, 23.301], [3.099, 6.027, 19.235], [4.061, 9.353, 22.922], [9.311, 9.357, 22.927], [8.222, 5.632, 19.282], [6.648, 7.604, 21.824], [9.314, 5.857, 22.928], [2.767, 7.609, 23.292], [4.066, 2.354, 22.924], [1.817, 7.596, 19.794], [5.354, 10.953, 18.129], [6.65, 11.106, 21.824], [0.283, 9.359, 21.537], [1.852, 6.11, 17.638], [10.573, 4.504, 16.093], [9.521, 10.704, 18.994], [0.362, 0.937, 16.786], [9.315, 2.36, 22.928], [2.878, 9.29, 19.228], [0.284, 2.363, 21.537], [2.812, 5.854, 21.339], [1.397, 7.608, 21.821], [1.259, 8.541, 15.299], [3.946, 11.082, 19.554], [0.282, 5.858, 21.535], [8.516, 5.819, 14.858], [5.804, 3.543, 12.098], [7.545, 9.448, 15.725], [8.873, 8.66, 17.298], [2.287, 2.948, 14.58], [2.451, 4.683, 12.225], [1.538, 4.239, 11.673], [3.331, 8.027, 11.521], [3.408, 5.072, 12.773], [2.706, 10.875, 14.574], [6.344, 0.773, 16.232], [3.254, 9.035, 15.449], [0.27, 7.712, 17.024], [9.022, 9.968, 14.377], [5.365, 7.152, 11.751], [5.163, 3.562, 11.13], [5.689, 7.677, 15.845], [8.161, 9.668, 12.404], [4.536, 5.762, 17.645], [4.291, 10.24, 10.954], [0.601, 9.99, 13.8]]}, "notes_on_the_results": {"known_limit": "Where our DFT code holds a lanthanide's 4f shell in the core, it uses pslibrary's PAW files with an added f projector. That projector was set by agreement with VASP, so a repeat in VASP isn't wholly independent. "}, "run_times": ["melt and quench of 2 cells with the learned potential PET-MAD, 64 runs (165 atoms): 2,733 to 6,020 s each on 4 vCPUs (AMD EPYC).", "r²SCAN relaxation in our DFT code, 126 runs (165 atoms): 150 to 1,183 s each on 16 vCPUs (AMD EPYC, Intel Xeon).", "HSE06 single point in our DFT code, 4 runs (165 atoms): 540 to 1,807 s each on 16 vCPUs (AMD EPYC, Intel Xeon)."]}